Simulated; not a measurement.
{"formula": "Sr8MgAg2", "space_group": "C2/m", "property": "orbital make-up of the electronic states", "method": {"name": "r²SCAN, with Löwdin's projections of the states", "program": "our DFT code", "known_error": "In our tests on 61 crystals, our DFT code and VASP agreed within 0.05 eV on a centre and 1 point on a share nine times in ten, but another choice of orbitals often changes a share by 10 to 60% of itself, and typically moves a centre by 0.1 eV, or by 0.3 for an early metal's d and 0.7 for a metal's p."}, "notes": ["Our DFT code projects the states on free atoms' orbitals, made orthogonal by Löwdin's method, and our own script averages over energy, so counts and shares are approximate.", "A shell's centre is the mean energy of the middle 80% of its filled states, over all its element's atoms, and its marks are the means around their 10% and 90% points. Its count includes its share of the bonds, so a formally empty shell has one too.", "Energies are from the Fermi level, and states are counted down to −12 eV. A shell may have gaps between its marks, so its centre is a mean and needn't be a level. Weight in a distant band can pull a mark far out, and the centre too.", "Densities of states are of both spins, and are converged to about 5%, except beside narrow peaks and in dips. Those at the Fermi level are averaged over about 0.1 eV, so beside a steep edge they take in its tail.", "The rest of the states lies in shells that aren't named, such as most elements' outer s, or in no orbital, as between the atoms. Most metals' empty p shells aren't projected on, so their neighbours' counts and shares take in part of that weight.", "The empty d shell of Sr is projected on for the shares, and not for the counts.", "The d shell of Sr is wide enough to take in part of the neighbours' states, so its weight at the Fermi level can be too high."], "values": {"filled_shells": {"Ag 4d": {"electrons_per_atom": 9.9, "centre_eV": -4.96, "lower_mark_eV": -5.0, "upper_mark_eV": -4.9}}, "states_at_the_fermi_level_per_eV_per_atom": 0.83, "mean_states_per_eV_per_atom_in_ranges_from_the_fermi_level": {"−1.5 to 0 eV": 0.64, "−0.3 to 0 eV": 0.95, "0 to 0.3 eV": 0.87, "0 to 1.5 eV": 1.21}, "shares_at_the_fermi_level_percent": {"Sr 4d": 72, "Ag 4d": 1, "the rest": 28}, "states_at_the_fermi_level_per_eV_per_atom_of_its_element": {"Sr 4d": 0.82, "Ag 4d": 0.028}}, "structure": {"cell": {"a": 10.184, "b": 14.95, "c": 6.428, "beta": 104.35}, "sites": [["Sr", "4g", 0, 0.2434, 0], ["Sr", "4i", 0.3769, 0, 0.195], ["Sr", "8j", 0.1958, 0.1299, 0.5876], ["Mg", "2a", 0, 0, 0], ["Ag", "4h", 0, 0.3149, 0.5]], "relaxed_in": "r²SCAN", "starting_structure": "a calculated one from the Alexandria database"}, "ground_state": {"method": "r²SCAN", "program": "our DFT code", "energy_above_hull_meV_per_atom": 66, "magnetic_order": "none"}, "notes_on_the_results": {"notes": ["Within 1.5 eV of the Fermi level the density of states, per eV and atom and averaged over about 0.1 eV, is highest (1.61) at +0.85 eV. Within 1.5 eV of the Fermi level it is lowest (0.36) at −1.20 eV."]}, "run_times": {"this_property": ["Our DFT code, r²SCAN single point with density of states, 2 runs (11 atoms, 150 k-points, 704-point k-mesh for the density of states): 55 to 56 s each on 16 vCPUs (AMD EPYC).", "Of these, the runs added for the analysis of the shells (methods run: r²SCAN) used 15 vCPU-minutes.", "Of these, the runs added for the analysis of the Fermi level (methods run: r²SCAN) used 15 vCPU-minutes.", "A calculation may also rest on runs that weren't added for it."]}}